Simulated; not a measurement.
{"formula": "KScCl4", "space_group": "Pbcn", "property": "electric field gradients and quadrupole couplings", "method": {"name": "r²SCAN+rVV10", "program": "dft", "known_error": "In our tests on 74 crystals, 83 quadrupole couplings of various elements lay typically 10% from the measured ones, and within 25% four times in five, though small ones can be far off."}, "notes": ["The gradients are for atoms at rest. Vzz is the tensor's principal value of largest size. A coupling is the size of eQVzz/h, for the isotope's tabulated quadrupole moment Q (Stone, IAEA, INDC(NDS)-0833, 2021). A site's number counts its element's sites in the structure's order.", "The remaining notes are on the crystal's structure and ground state.", "The gap of a halide in r²SCAN+rVV10 is typically 25 to 35% too narrow, by our tests."], "structure": {"cell": {"a": 6.777, "b": 16.416, "c": 6.412}, "sites": [["K", "4c", 0, 0.1748, 0.25], ["Sc", "4c", 0, 0.433, 0.25], ["Cl", "8d", 0.2037, 0.4538, 0.5737], ["Cl", "8d", 0.2278, 0.3317, 0.1285]], "relaxed_in": "r²SCAN+rVV10", "starting_structure": "a guess, made by putting other elements into another crystal's structure, and relaxing or resizing it with learned potentials"}, "values": {"sites": {"K": {"Vzz_1e21_V_per_m2": 0.89, "asymmetry": 0.75, "isotope": "39K", "quadrupole_coupling_size_MHz": 1.3, "highest_NQR_line_MHz": 0.706}, "Sc": {"Vzz_1e21_V_per_m2": 1.34, "asymmetry": 0.17, "isotope": "45Sc", "quadrupole_coupling_size_MHz": 7.13, "highest_NQR_line_MHz": 1.52}, "Cl1": {"Vzz_1e21_V_per_m2": -5.52, "asymmetry": 0.38, "Vzz_axis": "at 88° to its shortest bond (to Sc)", "isotope": "35Cl", "quadrupole_coupling_size_MHz": 10.9, "highest_NQR_line_MHz": 5.59}, "Cl2": {"Vzz_1e21_V_per_m2": 4.84, "asymmetry": 0.17, "Vzz_axis": "towards a neighbouring Sc", "isotope": "35Cl", "quadrupole_coupling_size_MHz": 9.56, "highest_NQR_line_MHz": 4.8}}}, "ground_state": {"method": "r²SCAN+rVV10", "program": "dft", "energy_above_hull_meV_per_atom": 15, "magnetic_order": "none"}, "notes_on_the_results": {"notes": ["By Löwdin's projections, Cl1's p orbital along the axis of Vzz holds 1.90 electrons, and the two across it 1.81 each on average; Cl2's p orbital along the axis of Vzz holds 1.79 electrons, and the two across it 1.90 each on average. These counts move charge from anions to cations, so they compare only between sites with like neighbours, and to about 0.03 electron. In our tests an imbalance of under 0.2 electron followed the gradient poorly."]}, "run_times": {"this_property": ["r²SCAN+rVV10 single point with electric field gradients (24 atoms, 60 k-points): 15 s on 16 vCPUs (Intel Xeon).", "r²SCAN+rVV10 single point (24 atoms, 60 k-points): 18 s on 16 vCPUs (Intel Xeon).", "Together these used 8.8 vCPU-minutes."]}}